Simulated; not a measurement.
{"formula": "MoO3", "space_group": "P4/nmm", "property": "electric field gradients and quadrupole couplings", "method": {"name": "r²SCAN", "program": "dft", "known_error": "In our tests on 74 crystals, 83 quadrupole couplings of various elements lay typically 10% from the measured ones, and within 25% four times in five, though small ones can be far off."}, "notes": ["The gradients are for atoms at rest. Vzz is the tensor's principal value of largest size. A coupling is the size of eQVzz/h, for the isotope's tabulated quadrupole moment Q (Stone, IAEA, INDC(NDS)-0833, 2021). A site's number counts its element's sites in the structure's order."], "caution": "The crystal's structure or ground state is in some doubt; see the notes after the results.", "structure": {"origin_choice": 2, "cell": {"a": 5.25, "c": 4.126}, "sites": [["Mo", "2c", 0.25, 0.25, 0.0866], ["O", "2c", 0.25, 0.25, 0.4979], ["O", "4d", 0, 0, 0]], "relaxed_in": "r²SCAN", "starting_structure": "a calculated one from the Alexandria database"}, "values": {"sites": {"Mo": {"Vzz_1e21_V_per_m2": 14.1, "asymmetry": 0.0, "isotope": "95Mo", "quadrupole_coupling_size_MHz": 7.52, "highest_NQR_line_MHz": 2.26}, "O1": {"Vzz_1e21_V_per_m2": 0.74, "asymmetry": 0.0, "Vzz_axis": "along c (towards a neighbouring Mo)", "isotope": "17O", "quadrupole_coupling_size_MHz": 0.458, "highest_NQR_line_MHz": 0.138}, "O2": {"Vzz_1e21_V_per_m2": 5.39, "asymmetry": 0.47, "Vzz_axis": "at right angles to c", "isotope": "17O", "quadrupole_coupling_size_MHz": 3.34, "highest_NQR_line_MHz": 0.962}}}, "ground_state": {"method": "r²SCAN", "program": "dft", "energy_above_hull_meV_per_atom": 29, "magnetic_order": "none"}, "notes_on_the_results": {"notes": ["By Löwdin's projections, O1's p orbital along the axis of Vzz holds 1.53 electrons, and the two across it 1.56 each on average; O2's p orbital along the axis of Vzz holds 1.53 electrons, and the two across it 1.65 each on average. These counts move charge from anions to cations, so they compare only between sites with like neighbours, and to about 0.03 electron. In our tests an imbalance of under 0.2 electron followed the gradient poorly.", "The remaining notes are on the crystal's structure and ground state.", "The crystal lies 29 meV per atom above another structure of this formula, one from the Materials Project in space group P2_1/c.", "In r²SCAN, a gap as narrow as this crystal's is often half the real one, or less."]}, "run_times": {"this_property": ["r²SCAN single point with electric field gradients (8 atoms, 300 k-points): 4 s on 4 vCPUs (AMD EPYC).", "r²SCAN single point (8 atoms, 300 k-points): 5 s on 4 vCPUs (AMD EPYC).", "Together these used 36 vCPU-seconds."]}}